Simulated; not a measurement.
{"formula": "BaAu3Al", "space_group": "Immm", "property": "Mössbauer parameters", "of": {"nucleus": "197Au"}, "method": {"name": "r²SCAN", "program": "dft", "known_error": "Those of linear gold(I) were 11 to 38% too small, and those of square-planar gold(III) up to 1.9 mm/s off, most of all where the measured one is near zero."}, "notes": ["Spin–orbit coupling is left out, which can move the gradients at and beside Au. In our tests it moved some heavy elements' by next to nothing, and Bi's in Bi₂Se₃ by over half.", "Where the asymmetry is near 1, the signs and Vzz's axis say little.", "The line was fitted to shifts from −1.47 to +2.45 mm/s, so one outside that range may be further off."], "values": {"sites": {"Au1": {"isomer_shift_mm_per_s": null, "quadrupole_splitting_mm_per_s": -2.58, "Vzz_1e21_V_per_m2": -21.5, "asymmetry": 0.92, "Vzz_axis": "along c"}, "Au2": {"isomer_shift_mm_per_s": null, "quadrupole_splitting_mm_per_s": -3.0, "Vzz_1e21_V_per_m2": -28.2, "asymmetry": 0.14, "Vzz_axis": "towards a neighbouring Al"}}}, "structure": {"cell": {"a": 6.932, "b": 8.216, "c": 8.633}, "sites": [["Ba", "4i", 0, 0, 0.2712], ["Au", "4j", 0.5, 0, 0.2482], ["Au", "8n", 0.3006, 0.1776, 0], ["Al", "4g", 0, 0.3374, 0]], "relaxed_in": "r²SCAN", "starting_structure": "a calculated one from the Alexandria database"}, "ground_state": {"method": "r²SCAN", "program": "dft", "energy_above_hull_meV_per_atom": 61, "magnetic_order": "none"}, "notes_on_the_results": {"notes": ["The parameters are for atoms at rest. Velocities are for the γ ray of 77.3 keV. The splitting has the sign of eQVzz, for the ground level's tabulated quadrupole moment Q of +547 mb (Stone, IAEA, INDC(NDS)-0833, 2021). A site's number counts its element's sites in the structure's order.", "At Au1 the isomer shift comes out as +4.81 mm/s.", "At Au2 the isomer shift comes out as +5.38 mm/s.", "By Löwdin's projections in the DFT code, Au1's d orbitals hold 9.69 electrons, and dxy + dx²−y² − (dxz + dyz)/2 − dz² is +0.07, with z along the axis of Vzz; Au2's d orbitals hold 9.71 electrons, and dxy + dx²−y² − (dxz + dyz)/2 − dz² is +0.07, with z along the axis of Vzz. These counts move charge from anions to cations, so they compare only between sites with like neighbours, and to about 0.03 electron. A positive imbalance makes Vzz more positive, but uneven p orbitals, which aren't counted, often outweigh it.", "The isomer shift is against a source in Pt, from the density at the nucleus by a straight line that is fitted to the measured shifts of 12 sites. It misses those by nearly a fifth of their range, so the shift isn't given as a value."]}, "run_times": {"this_property": ["r²SCAN single point with electric field gradients (10 atoms, 12×12×12 k-mesh): 83 s on 4 vCPUs (Intel Xeon).", "r²SCAN single point with electric field gradients on a coarser k-mesh as a check (10 atoms, 9×9×9 k-mesh): 61 s on 4 vCPUs (Intel Xeon).", "r²SCAN single point (10 atoms, 7×7×7 k-mesh): 35 s on 4 vCPUs (AMD EPYC).", "Together these used 12 vCPU-minutes."]}}